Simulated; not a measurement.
{"formula": "AgInTeSe", "space_group": "Cc", "property": "point defect", "of": {"defect": "In vacancy"}, "method": {"name": "r²SCAN+rVV10 supercell at one k-point, searched from several starting structures in PBEsol, corrected for its size, and set against HSE06's band edges", "program": "VASP 6.6.1, with our DFT code for the band edges and the permittivity, and pydefect 0.10.1 for the correction"}, "notes": ["The remaining notes are on the crystal's structure and ground state.", "r²SCAN+rVV10 puts Cu's and Ag's filled d levels too high, so such a compound's gap is typically 0.6 to 1.1 eV too narrow, and can close.", "With spin–orbit coupling a gap in r²SCAN+rVV10 is usually too narrow, so it needn't be nearer the real one than the gap without."], "caution": "Some of these results are doubtful; see the notes after them.", "structure": {"cell": {"a": 8.888, "b": 8.899, "c": 7.527, "beta": 125.23}, "sites": [["Ag", "4a", 0, 0.1396, 0], ["In", "4a", 0.0198, 0.383, 0.4984], ["Te", "4a", 0.135, 0.1214, 0.7482], ["Se", "4a", 0.1362, 0.3796, 0.2495]], "relaxed_in": "r²SCAN+rVV10", "starting_structure": "a calculated one from the Open Quantum Materials Database"}, "values": {"host_band_gap_eV": 0.92, "stable_charges": null, "transition_levels": [{"charges": "+1/0", "above_valence_band_eV": 0.25, "below_conduction_band_eV": 0.67}, {"charges": "0/-1", "above_valence_band_eV": null, "below_conduction_band_eV": null}, {"charges": "-1/-2", "above_valence_band_eV": null, "below_conduction_band_eV": null}], "formation_energy_with_fermi_level_at_valence_band_top_eV": {"+3": 2.44, "+2": 2.23, "+1": 2.04, "0": 2.29, "-1": null, "-2": 3.05, "-3": 4.13}, "formation_energy_with_fermi_level_in_mid_gap_eV": null, "growth_for_these_energies": {"favours_the_defect": "most", "chemical_potentials_from_elements_at_0_K_eV": {"In": -1.18}, "in_equilibrium_with": ["the phases into which the crystal would decompose, in its place", "elemental Te", "solid Ag₂Te from the Materials Project", "solid AgInTe₂ from the Materials Project"]}, "opposite_growth": {"chemical_potentials_from_elements_at_0_K_eV": {"In": -0.81}, "in_equilibrium_with": ["the phases into which the crystal would decompose, in its place", "elemental Ag", "solid Ag₂Te from the Materials Project", "solid AgInTe₂ from the Materials Project"], "adds_to_formation_energy_eV": 0.37}, "unpaired_electrons": {"+1": 0, "0": 1, "-1": 0, "-2": 1}}, "ground_state": {"method": "r²SCAN+rVV10", "program": "our DFT code", "energy_above_hull_meV_per_atom": 7, "magnetic_order": "none"}, "notes_on_the_results": {"notes": ["Charges from +3 to −3 were calculated, in a supercell of 48 atoms whose images lie 11.7 Å apart. There, at one mean-value k-point, away from Γ, VASP relaxed 48 defect structures with PBEsol, and then, with r²SCAN+rVV10, the best at each charge that the defect held. A relaxation stops, often at its first step in the second functional, once it is predicted to gain under 4 meV more in the first or 8 meV in the second, and that gain is counted. One that runs out of steps may have up to 50 meV left. The size correction (after Kumagai and Oba) uses a static permittivity of 10.3 to 11.2 by axis, from our DFT code's perturbation theory with r²SCAN. That functional gives this crystal a direct gap of only 0.48 eV, so the permittivity is a rough one, from a coarse k-mesh that avoids the points of high symmetry.", "Aligned by the mean electrostatic potential, HSE06's valence-band top lies 0.29 eV below r²SCAN+rVV10's, and its conduction-band bottom 0.20 eV above r²SCAN+rVV10's, whose gap is 0.43 eV with the supercell's settings. These values leave out spin–orbit coupling, which narrows the ground state's gap by 0.10 eV. Unless it is said below, a deep level stays put while those edges move, so its depth changes by that edge's shift.", "At a charge of −2, with one unpaired electron, its 2 nearest Se (at first 2.61 Å away) move about 0.3 Å inwards, and its 2 nearest Te (at first 2.79 Å away) move about 0.4 Å inwards. At a charge of −1, one Te atom nearby moves 1.0 Å towards the site, and then has 1 Se at 2.65 Å, 1 Ag at 2.76 Å and 1 In at 2.86 Å. At a charge of 0, with one unpaired electron and 71% of the atoms' spin on one Te and one Se, one Te atom nearby moves 1.6 Å towards the site, and then has 1 Te at 2.84 Å, 1 In at 2.91 Å and 2 Se at 3.20 to 3.38 Å. At a charge of +1, one Te atom nearby moves 2.0 Å towards the site, and then has 1 Se at 2.66 Å, 1 Te at 2.85 Å and 1 In at 3.10 Å.", "At a charge of +3 it or the atoms near it can rearrange, but the best such structure that was found misses being stable by 0.40 eV where it comes nearest: one Te atom nearby moves 2.6 Å, into the empty site, and then has 2 Se at 2.62 Å and 1 Te at 2.81 Å.", "These energies put the crystal 7 meV per atom above its competing phases of other formulas, which is within the functional's error, so it is taken as level with them, which narrows the chemical potentials' range or fixes them.", "The following capture's numbers are only for information, and aren't settled, since the energy of one of its two charges isn't. At a charge of −2 the defect can capture a hole from the valence-band top, which frees 0.50 eV. Its luminescence isn't settled, since with the atoms held the charge of −1 came out below its relaxed state, so these numbers are only for information. The relaxation is −0.14 eV within the cell, and −0.05 eV with the correction for its size, which would put the emission's peak at 0.55 eV.", "At a charge of +1 at least one starting structure didn't settle, or rearranged the whole cell, and is left out. At a charge of −1 or above, the vacancy's holes can bond the anions around it in many ways. So further starting structures brought those anions together, or moved one towards the empty site. The most promising new structures, if any, were also relaxed in r²SCAN+rVV10, and count where it finds them clearly lower. A still lower one isn't ruled out.", "At a charge of −1 the search missed a lower structure, that of the next charge, so its energy and levels aren't settled. That charge may be the lowest in mid-gap, so the energy there isn't settled. With the Fermi level at the conduction-band bottom, Ag on In's site and a distant vacancy of Ag together cost 0.8 eV less, so there this vacancy may turn into such a pair. The closed shell at a charge of −3 didn't come out stable, but may be, since in r²SCAN the size correction and the valence-band top's move to HSE06's come to over two thirds of its level's height.", "These numbers aren't settled, and are only for information. The charges that came out stable are +1, 0, −1 and −2. With the Fermi level at the valence-band top, the formation energy came out at 2.56 eV at a charge of −1. Counted from the valence-band top, the runs put the level (0/−1) at 0.27 eV and the level (−1/−2) at 0.50 eV. In mid-gap the formation energy came out at 2.09 eV.", "At a charge of +2, where it isn't stable, the last carriers may be the band's own, which only so small a cell holds near the defect. The size correction reaches 2.0 eV, so the energy at a charge of −3 is less sure. The level (+1/0) lies inside r²SCAN's own valence band, and would leave the gap if it moved with that edge to HSE06's. Only the nearest neighbours are listed, so longer bonds may be left out."], "on_the_method": {"known_error": "This sort of defect wasn't checked systematically, but donors' levels deeper than 0.1 eV were 0.4 eV from measured ones on average, and anion vacancies' 0.6 eV; formation energies were 0.5 eV off for Schottky and Frenkel pairs, nearly all in halides, and a like calculation of neutral oxygen vacancies was 0.8 eV off."}}, "run_times": {"this_property": ["Our DFT code, r²SCAN single point, 2 runs (8 atoms): 12 s (36 k-points) and 30 s (180 k-points) on 4 vCPUs (AMD EPYC).", "Our DFT code, r²SCAN single point with band energies (8 atoms, 100 k-points, bands at 146 k-points): 18 s on 16 vCPUs (AMD EPYC).", "Our DFT code, r²SCAN single point with band energies (8 atoms, 100 k-points, bands at 5 k-points): 19 s on 4 vCPUs (AMD EPYC).", "Our DFT code, HSE06 single point with band energies (8 atoms, 75 k-points, bands at 1 k-point): 2.7 min on 16 vCPUs (AMD EPYC).", "Our DFT code, HSE06 single point (8 atoms, 75 k-points): 2.3 min on 16 vCPUs (AMD EPYC).", "Our DFT code, r²SCAN single point with band energies (8 atoms, 75 k-points, bands at 4 k-points): 14 s on 4 vCPUs (AMD EPYC).", "Our DFT code, r²SCAN DFPT permittivity and Born charges with their ground state (8 atoms, 32 k-points): 2.3 min on 16 vCPUs (AMD EPYC).", "Our DFT code, r²SCAN DFPT Γ-point phonons with their ground state (8 atoms, 32 k-points): 12 min on 16 vCPUs (AMD EPYC).", "pydefect, finite-size charge corrections, 57 runs: 2 to 3 s each on 4 vCPUs (AMD EPYC), summing to 2.2 min.", "Its runs, timed or not, include those on the perfect crystal, and any on an element, but not those behind its hull of competing phases."]}}